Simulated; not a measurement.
{"formula": "Li2PbPuSe4", "space_group": "P2/m", "property": "magnetic ground state among collinear orders", "method": {"name": "r²SCAN", "program": "dft", "known_error": "On compounds of Ce, Yb and the actinides in our tests, it told rightly whether a magnet has a net moment or is an antiferromagnet in 29 of 41, and gave moments to 30 of 43 that have no magnetic order."}, "notes": ["The moments are spins alone, and a site's is that within a sphere whose radius is about 0.4 of its atom's shortest bond.", "A label such as Se1 counts that element's sites, in the structure's order.", "The values with spin–orbit coupling rest on a further run, with no atom moved and the spins started along c. All the others leave it out. A small change in an actinide's spin doesn't show that the coupling matters little.", "A partly filled 5f shell has several states in r²SCAN, and a calculation can end in one that is up to 0.1 eV per atom above the lowest, with another gap and another ranking of the magnetic orders.", "The moments on plutonium are the spins alone, without the orbital moment, which opposes the spin and is usually as large or larger. The real moments on plutonium, and their order, may be quite different, or they may vanish. With five 5f electrons plutonium's real moment is about 1 μB at most, and with six it is zero, so a larger spin here doesn't mean a larger real moment.", "r²SCAN puts the filled 5f levels of plutonium too high and the empty ones too low, so the real gap may be much wider than r²SCAN's."], "caution": "Some of these results are doubtful; see the notes after them.", "values": {"magnetic_order": "antiferromagnetic", "kind_of_order_is_decided_in_this_method": true, "net_moment_μB_per_formula_unit": 0.0, "site_moments_μB": {"Pu": [4.32, -4.32], "Se1": [0.1, -0.1]}, "with_spin_orbit": {"sizes_of_spin_moments_μB": {"Pu": 4.09}}, "without_it_on_the_same_k_points": {"sizes_of_spin_moments_μB": {"Pu": 4.32}}, "list_of_orders": [{"order": "the ground state's order (spins opposed in all of the Pu–Pu pairs at 4.12 Å, none at 6.98 Å and all at 7.33 Å)", "energy_meV_per_magnetic_atom": -10.5}, {"order": "spins opposed in all of the Pu–Pu pairs at 4.12 Å, all at 6.98 Å and all at 7.33 Å", "energy_meV_per_magnetic_atom": -6.5}, {"order": "spins opposed in all of the Pu–Pu pairs at 4.12 Å, none at 6.98 Å and none at 7.33 Å", "energy_meV_per_magnetic_atom": -4.0}, {"order": "spins opposed in all of the Pu–Pu pairs at 4.12 Å, all at 6.98 Å and none at 7.33 Å", "energy_meV_per_magnetic_atom": -3.5}, {"order": "parallel spins", "energy_meV_per_magnetic_atom": 0}]}, "structure": {"cell": {"a": 6.911, "b": 4.156, "c": 7.334, "beta": 110.68}, "sites": [["Li", "1a", 0, 0, 0], ["Li", "1f", 0, 0.5, 0.5], ["Pb", "1e", 0.5, 0.5, 0], ["Pu", "1g", 0.5, 0, 0.5], ["Se", "2m", 0.2433, 0, 0.7218], ["Se", "2n", 0.2447, 0.5, 0.2602]], "relaxed_in": "r²SCAN", "starting_structure": "a calculated one from the Alexandria database"}, "ground_state": {"method": "r²SCAN", "program": "dft", "energy_above_hull_meV_per_atom": 42}, "notes_on_the_results": {"notes": ["By their coarse meshes of k-points, the list's energies can be several meV off.", "Spins are opposed in all of the Pu–Pu pairs at 4.16 Å. The spins form alternating (011) layers, 3.6 Å apart.", "This is the lowest state found from eight collinear starts. The list's distances and energies, per Pu, are from rougher runs with fewer k-points, on the structure relaxed from parallel spins. With the two compared states relaxed and with the full k-points, this state lies 9.8 meV per Pu below parallel spins. The list leaves out further states, from −2.4 up."]}}